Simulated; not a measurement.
{"formula": "Cu2NpBr6", "space_group": "P2_1/c", "property": "magnetic ground state among collinear orders", "method": {"name": "r²SCAN+rVV10", "program": "dft", "known_error": "On compounds of Ce, Yb and the actinides in our tests, it told rightly whether a magnet has a net moment or is an antiferromagnet in 29 of 41, and gave moments to 30 of 43 that have no magnetic order."}, "notes": ["The moments are spins alone, and a site's is that within a sphere whose radius is about 0.4 of its atom's shortest bond.", "The values with spin–orbit coupling rest on a further run, with no atom moved and the spins started along c. All the others leave it out. A small change in an actinide's spin doesn't show that the coupling matters little.", "r²SCAN binds monovalent Cu in halides too weakly against divalent Cu and the metal, by 0.3 to 0.5 eV for each Cu atom in our tests against measurement. So it makes the real CuCl, CuBr and CuI unstable, and halides with less Cu too stable.", "A partly filled 5f shell has several states in r²SCAN, and a calculation can end in one that is up to 0.1 eV per atom above the lowest, with another gap and another ranking of the magnetic orders.", "The moments on neptunium are the spins alone, without the orbital moment, which opposes the spin and is usually as large or larger. The real moments on neptunium, and their order, may be quite different, or they may vanish.", "r²SCAN puts the filled 5f levels of neptunium too high and the empty ones too low, so the real gap may be much wider than r²SCAN's, as it was by 1.5 to 2 eV in our tests of three dioxides."], "caution": "Some of these results are doubtful; see the notes after them.", "structure": {"cell": {"a": 6.521, "b": 6.738, "c": 13.401, "beta": 117.89}, "sites": [["Cu", "4e", 0.5446, 0.0972, 0.1004], ["Np", "2a", 0, 0, 0], ["Br", "4e", 0.063, 0.6808, 0.3282], ["Br", "4e", 0.2525, 0.172, 0.4949], ["Br", "4e", 0.4084, 0.6757, 0.6625]], "relaxed_in": "r²SCAN+rVV10", "starting_structure": "a calculated one from the Alexandria database"}, "values": {"magnetic_order": "antiferromagnetic", "kind_of_order_is_decided_in_this_method": false, "net_moment_μB_per_formula_unit": 0.0, "site_moments_μB": {"Cu": [0.03, -0.03], "Np": [3.05, -3.05]}, "with_spin_orbit": {"sizes_of_spin_moments_μB": {"Np": 2.88}}, "without_it_on_the_same_k_points": {"sizes_of_spin_moments_μB": {"Np": 3.05}}, "list_of_orders": [{"order": "spins opposed in all of the Np–Np pairs at 6.52 Å, none at 6.74 Å and half at 7.50 Å", "energy_meV_per_magnetic_atom": -0.4}, {"order": "the ground state's order (spins opposed in all of the Np–Np pairs at 6.52 Å, none at 6.74 Å and all at 7.50 Å)", "energy_meV_per_magnetic_atom": -0.4}, {"order": "spins opposed in none of the Np–Np pairs at 6.52 Å, all at 6.74 Å and half at 7.50 Å", "energy_meV_per_magnetic_atom": -0.4}, {"order": "spins opposed in all of the Np–Np pairs at 6.52 Å, none at 6.74 Å and none at 7.50 Å", "energy_meV_per_magnetic_atom": -0.3}, {"order": "parallel spins", "energy_meV_per_magnetic_atom": 0}]}, "ground_state": {"method": "r²SCAN+rVV10", "program": "dft", "energy_above_hull_meV_per_atom": 17}, "notes_on_the_results": {"notes": ["By their coarse meshes of k-points, the list's energies can be several meV off.", "The lowest orders that were compared lie within 1 meV per magnetic atom of each other, so in this method the crystal would order only below about 10 K, if at all, unless other pairs of spins couple more strongly.", "The crystal's relaxation moved far from the starting structure.", "The magnetic order is undecided, since the lowest states are too close to rank with confidence. One of them has a net moment of 3.0 μB per formula unit, and the values are for another. Spins are opposed in all of the Np–Np pairs at 6.52 Å and in none at 6.74 Å. The spins form alternating (1 0 −2) layers, 5.7 Å apart. With its spins parallel, the net moment is 3.00 μB per formula unit, which counts the spin outside the spheres too.", "This is the lowest state found from 13 collinear starts. The list's distances and energies, per Np, are from rougher runs with fewer k-points, on the structure relaxed from parallel spins. With the full k-points, and relaxed only where that promised a gain, this state lies 0.3 meV per Np below parallel spins. Relaxing this order promised next to no gain, so its structure is the one to which the parallel start relaxed. The gap depends on the order: in r²SCAN+rVV10 and on the same k-points, another state, with a net moment of 3.0 μB per formula unit, has a gap that is 0.09 eV narrower. The list leaves out further states, from −0.3 up."]}}